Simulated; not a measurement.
{"series": "Wet etching by H₃PO₄, with 3 further water molecules: Ti(OH)₂–NHTi(OH)₃, with OH or OOH on the centre", "what_changes": "the number of OOH groups on the centre", "about": "These values are gathered from the members' own records, and the series may have further members that aren't given here. A pair of members is compared in the methods that have both. The methods disagree on it if two put it in opposite orders, each by more than any stated margin, and it's otherwise too close to tell if one is within that margin. Signs are counted likewise. A percentage is null where the mean size is within the margin. Agreement between methods doesn't show that they're right.", "quantities": [{"quantity": "the free-energy barrier at 25 °C, in kJ/mol, as the largest rise from the separate reactants, their complex or an intermediate", "methods_and_checks": ["Each cluster is a free molecule, whose name gives the bond that breaks after a dash, or as atoms 1 and 2 of its SMILES, and one step's rate isn't a film's etch rate. The functionals' values are def2-TZVPD single points by PySCF 2.15.1, in SMD water unless another continuum is named, on B3LYP-D4's structures, which a learned potential proposed, and with B3LYP-D4's vibrations. Any CCSD(T) is Psi4 1.11's DLPNO, with MP2's correction to the basis limit and ωB97M-V's solvation. The separate reactants are the cluster alone, and the etchant with its waters, each at 1 mol/L but for water, which is pure. Every method's barrier is along the path whose top is the lowest found by ωB97M-V, though it may start from a minimum beside that path, and every method's highest free energy is on that same path, which needn't be the lowest by the other methods. These calculations missed their check against measurements. ωB97M-V's barriers are 13 kJ/mol (17%) off on average for molecules in water, and order 49 of 53 clearly different pairs rightly, but its differences are about as far off as the measured ones are large. Against films' etch rates it's 27 kJ/mol (30%) off for Si, Ge and their compounds, and 44 (54%) too low for metals' oxides. It orders only 24 of 35 clear pairs of films rightly, and wrongly makes nitride faster than silica in dilute HF, and Ge slower than Si in H₂O₂.", "A metal starts with at most four neighbours here, fewer than it has in many solids, and so may react far more easily than its film. Its levels include its uptake of water, which is taken to be fast, so they aren't like for like with a nonmetal's. It can take up only the case's own few waters, which it shares with any second metal, so it may still have too few."], "members": [{"member": "Ti(OH)₃–NHTi(OH)₃", "note": "Binding first. The cluster's form has NH₂(Ti)(Ti) and O(Ti) in place of the named form's NH(Ti)(Ti) and OH(Ti), since none was found that is clearly lower by ωB97M-V. Its record lists a doubt.", "ωB97M-V": 48.1, "PBE0-D3(BJ)": 44.3, "r²SCAN-D4": 48.0, "LC-ωPBE-D3(BJ)": 45.2, "ωB97M-V in C-PCM": 56.7}, {"member": "Ti(OOH)(OH)₂–NHTi(OH)₃", "note": "Binding first. The cluster's form has NH₂(Ti)(Ti) and O(Ti) in place of the named form's NH(Ti)(Ti) and OH(Ti), since none was found that is clearly lower by ωB97M-V.", "ωB97M-V": 31.2, "PBE0-D3(BJ)": 34.3, "r²SCAN-D4": 47.4, "LC-ωPBE-D3(BJ)": 39.0, "ωB97M-V in C-PCM": 39.6}], "agreement": {"margin": 4.0, "all methods": {"on_each_member's_sign": {"agree": 2, "disagree": 0}, "on_each_pair's_order": {"agree": 0, "disagree": 0, "too_close_to_tell": 1}}, "PBE0-D3(BJ) against ωB97M-V": {"on_each_member's_sign": {"agree": 2, "disagree": 0}, "on_each_pair's_order": {"agree": 1, "disagree": 0}, "mean_difference": -0.35, "mean_absolute_difference_as_percent_of_the_mean_size": 8.7, "mean_absolute_difference_in_changes_between_members_as_percent_of_their_mean_size": 40.8}, "r²SCAN-D4 against ωB97M-V": {"on_each_member's_sign": {"agree": 2, "disagree": 0}, "on_each_pair's_order": {"agree": 0, "disagree": 0, "too_close_to_tell": 1}, "mean_difference": 8.05, "mean_absolute_difference_as_percent_of_the_mean_size": 20.6, "mean_absolute_difference_in_changes_between_members_as_percent_of_their_mean_size": 96.4}, "LC-ωPBE-D3(BJ) against ωB97M-V": {"on_each_member's_sign": {"agree": 2, "disagree": 0}, "on_each_pair's_order": {"agree": 1, "disagree": 0}, "mean_difference": 2.45, "mean_absolute_difference_as_percent_of_the_mean_size": 13.5, "mean_absolute_difference_in_changes_between_members_as_percent_of_their_mean_size": 63.3}, "ωB97M-V in C-PCM against ωB97M-V": {"on_each_member's_sign": {"agree": 2, "disagree": 0}, "on_each_pair's_order": {"agree": 1, "disagree": 0}, "mean_difference": 8.5, "mean_absolute_difference_as_percent_of_the_mean_size": 21.4, "mean_absolute_difference_in_changes_between_members_as_percent_of_their_mean_size": 1.2}}}, {"quantity": "the path's highest free energy above the separate reactants at 25 °C, in kJ/mol", "methods_and_checks": ["Each cluster is a free molecule, whose name gives the bond that breaks after a dash, or as atoms 1 and 2 of its SMILES, and one step's rate isn't a film's etch rate. The functionals' values are def2-TZVPD single points by PySCF 2.15.1, in SMD water unless another continuum is named, on B3LYP-D4's structures, which a learned potential proposed, and with B3LYP-D4's vibrations. Any CCSD(T) is Psi4 1.11's DLPNO, with MP2's correction to the basis limit and ωB97M-V's solvation. The separate reactants are the cluster alone, and the etchant with its waters, each at 1 mol/L but for water, which is pure. Every method's barrier is along the path whose top is the lowest found by ωB97M-V, though it may start from a minimum beside that path, and every method's highest free energy is on that same path, which needn't be the lowest by the other methods. These calculations missed their check against measurements. ωB97M-V's barriers are 13 kJ/mol (17%) off on average for molecules in water, and order 49 of 53 clearly different pairs rightly, but its differences are about as far off as the measured ones are large. Against films' etch rates it's 27 kJ/mol (30%) off for Si, Ge and their compounds, and 44 (54%) too low for metals' oxides. It orders only 24 of 35 clear pairs of films rightly, and wrongly makes nitride faster than silica in dilute HF, and Ge slower than Si in H₂O₂.", "A metal starts with at most four neighbours here, fewer than it has in many solids, and so may react far more easily than its film. Its levels include its uptake of water, which is taken to be fast, so they aren't like for like with a nonmetal's. It can take up only the case's own few waters, which it shares with any second metal, so it may still have too few."], "members": [{"member": "Ti(OH)₃–NHTi(OH)₃", "ωB97M-V": -34.3, "PBE0-D3(BJ)": -19.4, "r²SCAN-D4": -31.2, "LC-ωPBE-D3(BJ)": -33.7, "ωB97M-V in C-PCM": -44.7}, {"member": "Ti(OOH)(OH)₂–NHTi(OH)₃", "ωB97M-V": -15.5, "PBE0-D3(BJ)": 4.1, "r²SCAN-D4": 1.9, "LC-ωPBE-D3(BJ)": -12.7, "ωB97M-V in C-PCM": -11.5}], "agreement": {"margin": 4.0, "all methods": {"on_each_member's_sign": {"agree": 1, "disagree": 1}, "on_each_pair's_order": {"agree": 1, "disagree": 0}}, "PBE0-D3(BJ) against ωB97M-V": {"on_each_member's_sign": {"agree": 1, "disagree": 1}, "on_each_pair's_order": {"agree": 1, "disagree": 0}, "mean_difference": 17.2, "mean_absolute_difference_as_percent_of_the_mean_size": 69.3, "mean_absolute_difference_in_changes_between_members_as_percent_of_their_mean_size": 25.0}, "r²SCAN-D4 against ωB97M-V": {"on_each_member's_sign": {"agree": 1, "disagree": 0, "too_close_to_tell": 1}, "on_each_pair's_order": {"agree": 1, "disagree": 0}, "mean_difference": 10.2, "mean_absolute_difference_as_percent_of_the_mean_size": 41.2, "mean_absolute_difference_in_changes_between_members_as_percent_of_their_mean_size": 76.1}, "LC-ωPBE-D3(BJ) against ωB97M-V": {"on_each_member's_sign": {"agree": 2, "disagree": 0}, "on_each_pair's_order": {"agree": 1, "disagree": 0}, "mean_difference": 1.7, "mean_absolute_difference_as_percent_of_the_mean_size": 6.8, "mean_absolute_difference_in_changes_between_members_as_percent_of_their_mean_size": 11.7}, "ωB97M-V in C-PCM against ωB97M-V": {"on_each_member's_sign": {"agree": 2, "disagree": 0}, "on_each_pair's_order": {"agree": 1, "disagree": 0}, "mean_difference": -3.2, "mean_absolute_difference_as_percent_of_the_mean_size": 28.9, "mean_absolute_difference_in_changes_between_members_as_percent_of_their_mean_size": 76.6}}}, {"quantity": "the free energy of the whole reaction with the neutral reagent, between separate molecules with no explicit water at 25 °C, in kJ/mol", "methods_and_checks": ["Each cluster is a free molecule, whose name gives the bond that breaks after a dash, or as atoms 1 and 2 of its SMILES, and one step's rate isn't a film's etch rate. The functionals' values are def2-TZVPD single points by PySCF 2.15.1, in SMD water unless another continuum is named, on B3LYP-D4's structures, which a learned potential proposed, and with B3LYP-D4's vibrations. Any CCSD(T) is Psi4 1.11's DLPNO, with MP2's correction to the basis limit and ωB97M-V's solvation. The separate reactants are the cluster alone, and the etchant with its waters, each at 1 mol/L but for water, which is pure.", "Against eight measured equilibria, ωB97M-V's net reactions are 28 kJ/mol (109%) too favourable for the four in which HF replaces a borate's OH, and 6 (47%) off on average for the rest."], "members": [{"member": "Ti(OH)₃–NHTi(OH)₃", "note": "The form of [OH][Ti]([OH])([OH])[NH][Ti]([OH])([OH])[OH] that is used has NH₂(Ti)(Ti) and O(Ti) in place of the named form's NH(Ti)(Ti) and OH(Ti), since none was found that is clearly lower by ωB97M-V. The form of [NH2][Ti]([OH])([OH])[OH] that is used has NH₃(Ti) and O(Ti) in place of the named form's NH₂(Ti) and OH(Ti), since none was found that is clearly lower by ωB97M-V.", "ωB97M-V": -87.3, "PBE0-D3(BJ)": -86.1, "r²SCAN-D4": -88.6, "LC-ωPBE-D3(BJ)": -88.7, "CCSD(T)": -84.5, "ωB97M-V in C-PCM": -87.7}, {"member": "Ti(OOH)(OH)₂–NHTi(OH)₃", "note": "The form of O[O][Ti]([OH])([OH])[NH][Ti]([OH])([OH])[OH] that is used has NH₂(Ti)(Ti) and O(Ti) in place of the named form's NH(Ti)(Ti) and OH(Ti), since none was found that is clearly lower by ωB97M-V. The form of [NH2][Ti]([OH])([OH])[OH] that is used has NH₃(Ti) and O(Ti) in place of the named form's NH₂(Ti) and OH(Ti), since none was found that is clearly lower by ωB97M-V.", "ωB97M-V": -74.1, "PBE0-D3(BJ)": -68.4, "r²SCAN-D4": -70.2, "LC-ωPBE-D3(BJ)": -73.4, "CCSD(T)": -85.6, "ωB97M-V in C-PCM": -76.3}], "agreement": {"margin": 4.0, "all methods": {"on_each_member's_sign": {"agree": 2, "disagree": 0}, "on_each_pair's_order": {"agree": 0, "disagree": 0, "too_close_to_tell": 1}}, "PBE0-D3(BJ) against ωB97M-V": {"on_each_member's_sign": {"agree": 2, "disagree": 0}, "on_each_pair's_order": {"agree": 1, "disagree": 0}, "mean_difference": 3.45, "mean_absolute_difference_as_percent_of_the_mean_size": 4.3, "mean_absolute_difference_in_changes_between_members_as_percent_of_their_mean_size": 34.1}, "r²SCAN-D4 against ωB97M-V": {"on_each_member's_sign": {"agree": 2, "disagree": 0}, "on_each_pair's_order": {"agree": 1, "disagree": 0}, "mean_difference": 1.3, "mean_absolute_difference_as_percent_of_the_mean_size": 3.2, "mean_absolute_difference_in_changes_between_members_as_percent_of_their_mean_size": 39.4}, "LC-ωPBE-D3(BJ) against ωB97M-V": {"on_each_member's_sign": {"agree": 2, "disagree": 0}, "on_each_pair's_order": {"agree": 1, "disagree": 0}, "mean_difference": -0.35, "mean_absolute_difference_as_percent_of_the_mean_size": 1.3, "mean_absolute_difference_in_changes_between_members_as_percent_of_their_mean_size": 15.9}, "CCSD(T) against ωB97M-V": {"on_each_member's_sign": {"agree": 2, "disagree": 0}, "on_each_pair's_order": {"agree": 0, "disagree": 0, "too_close_to_tell": 1}, "mean_difference": -4.35, "mean_absolute_difference_as_percent_of_the_mean_size": 8.9, "mean_absolute_difference_in_changes_between_members_as_percent_of_their_mean_size": 108.3}, "ωB97M-V in C-PCM against ωB97M-V": {"on_each_member's_sign": {"agree": 2, "disagree": 0}, "on_each_pair's_order": {"agree": 1, "disagree": 0}, "mean_difference": -1.3, "mean_absolute_difference_as_percent_of_the_mean_size": 1.6, "mean_absolute_difference_in_changes_between_members_as_percent_of_their_mean_size": 13.6}}}]}